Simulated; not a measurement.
{"formula": "Ba2CaWO6", "space_group": "R-3", "property": "relaxed structure and formation energy", "method": {"name": "r²SCAN", "program": "dft", "known_error": "On oxides and halides in our tests, it missed measured formation enthalpies by 0.07 eV per atom and volumes by 1% on average. Its competing phases and elements may have used any of our builds. Put on one zero, their energies agreed within 0.13 meV per atom in nine of ten, but about one magnetic run in fifty ended in another state."}, "notes": ["A learned potential took the relaxation's first steps, and DFT finished it. No distortion of lower symmetry was looked for, except any that an order of spins or orbitals brings, so the crystal may be unstable against one.", "The values with spin–orbit coupling rest on a further run, with no atom moved. All the others leave it out.", "The hull is built from a list of measured and predicted phases of these elements, in the same method. Most of those were relaxed by a learned potential and then loosely by DFT, which in a few left the potential's cell as it was.", "In our tests the cohesive energies of 22 transition metals missed by 0.4 eV per atom on average, and a compound carries its elements' errors in proportion.", "The formation energy is relative to bcc Ba, fcc Ca, bcc W and O₂ molecules.", "In a wide-gap oxide of Ti, V, Nb, Ta, Mo or W, the gap in r²SCAN is typically 0 to 15% below the measured edge of absorption, by our tests."], "values": {"formation_energy_eV_per_atom": -3.073, "energy_above_hull_meV_per_atom": 0, "cohesive_energy_eV_per_atom": 6.19, "band_gap_eV": 3.36, "gap_is_direct": true, "least_direct_gap_eV": 3.36, "density_g_per_cm3": 6.66, "volume_Å3_per_atom": 14.83, "magnetic_order": "none", "formation_energy_with_spin_orbit_eV_per_atom": -3.068, "band_gap_with_spin_orbit_eV": 3.34, "least_direct_gap_with_spin_orbit_eV": 3.34, "dimensions_of_bonding": 3, "is_polar": false, "nearest_neighbours_Å": {"W–O": 1.93, "Ca–O": 2.29, "Ba–O": 2.8}, "neighbours": {"Ba": "12 O at 2.80 to 3.16 Å [BaO₁₂ cuboctahedron]", "Ca": "6 O at 2.29 Å [CaO₆ octahedron]", "W": "6 O at 1.93 Å [WO₆ octahedron]", "O": "1 W at 1.93 Å, 1 Ca at 2.29 Å and 4 Ba at 2.80 to 3.16 Å"}, "shortest_distances_of_other_pairs_Å": {"Ba–W": 3.62, "Ba–Ca": 3.63}, "lowest_mixture_of_other_formulas": [{"formula": "Ba2WO5", "space_group": "Pnma", "share_of_atoms": 0.8, "formation_energy_eV_per_atom": -2.951, "structure_is_from": "the Materials Project"}, {"formula": "CaO", "space_group": "Fm-3m", "share_of_atoms": 0.2, "formation_energy_eV_per_atom": -3.219, "structure_is_from": "the Materials Project"}], "energy_above_that_mixture_meV_per_atom": -69}, "measured": ["Measured at an unlisted temperature, in space group I4/m: a = 5.937 Å and c = 8.401 Å (Day et al., Journal of Solid State Chemistry, 2011; COD 1563079). The relaxed volume is 0.2% larger. The relaxed crystal is less symmetric than the measured one: its cell's shape differs by strains of up to 0.3%, and its atoms are displaced by up to 0.18 Å.", "The measured optical gap is 3.6 eV, at room temperature, from the onset of optical absorption, for the crystal whose published structure has space group I4/m (quoted by Berger and Neaton, Physical Review B, 2012).", "The measured highest Raman-active phonon that isn't an LO mode is 834 cm⁻¹, by Raman spectroscopy, on a polycrystal, for the crystal whose published structure has space group I4/m (Andrews et al., Dalton Transactions, 2015).", "Measured on Ba2CaWO6 (I4/m): band gap 3.6 eV (powder, diffuse reflectance).", "Measured on Ba2CaWO6 (I4/m): volume 14.76 Å³/atom (diffraction)."], "structure": {"cell": {"a": 5.952, "c": 14.505}, "sites": [["Ba", "6c", 0, 0, 0.2502], ["Ca", "3a", 0, 0, 0], ["W", "3b", 0, 0, 0.5], ["O", "18f", 0.03, 0.4844, 0.2432]], "relaxed_in": "r²SCAN", "before_relaxation": {"source": "a calculated one from the Alexandria database", "space_group": "R-3", "cell": {"a": 6.038, "c": 14.691}, "sites": [["Ba", "6c", 0, 0, 0.2503], ["Ca", "3a", 0, 0, 0], ["W", "3b", 0, 0, 0.5], ["O", "18f", 0.0292, 0.4792, 0.2436]]}}, "notes_on_the_results": {"notes": ["Through its 12 O, Ba shares faces with 6 Ba, 4 Ca and 4 W, and corners with 12 Ba. Through its 6 O, Ca shares faces with 8 Ba, and corners with 6 W. Through its 6 O, W shares faces with 8 Ba, and corners with 6 Ca.", "Another structure of this formula, a measured one (COD 1563079) in space group I4/m, lies 1 meV per atom above the crystal, which counts as a tie, and has nearly the same volume.", "No moments survive from a start with parallel spins.", "The band gap is direct, at the zone-boundary point k = (0, 0.5, 1). Here k is in the reciprocal axes of the conventional cell."]}, "run_times": {"relaxation_and_ground_state": ["The learned potential PET-MAD, first guess at the structure, which DFT may not use (10 atoms): 12 s on 4 vCPUs (AMD EPYC).", "r²SCAN single point, 3 runs (10 atoms): from 6 s (50 k-points) to 13 s (7×7×7 k-mesh) on 4 vCPUs (AMD EPYC), summing to 27 s.", "r²SCAN relaxation (10 atoms, 4×4×4 k-mesh, 5 steps): 9 s on 4 vCPUs (AMD EPYC).", "r²SCAN single point with band energies, 3 runs (10 atoms, 4×4×4 k-mesh): from 7 s (bands at 24 k-points) to 14 s (bands at 81 k-points) on 4 vCPUs (AMD EPYC), summing to 28 s.", "r²SCAN+SOC single point with band energies (10 atoms, 50 k-points, bands at 8 k-points): 12 s on 4 vCPUs (AMD EPYC).", "Together these used 5.9 vCPU-minutes."]}}